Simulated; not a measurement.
{"formula": "Al2Se3", "space_group": "I4_1md", "property": "effective masses", "method": {"name": "r²SCAN+rVV10 without spin–orbit coupling or phonons, as the bare bands' conductivity masses, averaged over each edge's carriers at 300 K", "program": "The DFT code and BoltzTraP2 26.3.1", "known_error": "In our tests against HSE06 with spin–orbit coupling, r²SCAN's mean masses were 8% off for the electrons of 12 semiconductors and 13% off for the holes of nine, which were mostly too light."}, "notes": ["A carrier's mass is the harmonic mean over directions.", "The distance to the next band is the least at one k-point, among the states within 0.1 eV of the edge.", "Spin–orbit coupling splits a degenerate valence top, and can make the holes' density-of-states mass lighter.", "The remaining notes are on the crystal's structure and ground state.", "The gap in r²SCAN+rVV10 is typically 20 to 30% too narrow, by our tests."], "caution": "The crystal's structure or ground state is in some doubt; see the notes after the results.", "structure": {"cell": {"a": 7.055, "c": 10.935}, "sites": [["Al", "8b", 0, 0.2296, 0], ["Se", "4a", 0, 0, 0.6255], ["Se", "8b", 0, 0.2458, 0.2196]], "relaxed_in": "r²SCAN+rVV10", "starting_structure": "a calculated one from the Open Quantum Materials Database"}, "values": {"electron_mass_mₑ": 0.36, "electron_masses_by_direction_mₑ": {"in the ab plane": 0.32, "along c": 0.45}, "electron_density_of_states_mass_mₑ": 0.35, "effective_density_of_conduction_states_at_300_K_per_cm3": 5.2e+18, "conduction_bottom_at": "Γ", "distance_to_the_next_conduction_band_eV": 0.56, "hole_mass_mₑ": 1.0, "hole_masses_by_direction_mₑ": {"in the ab plane": 0.74, "along c": 3.4}, "hole_density_of_states_mass_mₑ": 2.5, "effective_density_of_valence_states_at_300_K_per_cm3": 1e+20, "valence_top_at": "Γ", "distance_to_the_next_valence_band_eV": 0.0}, "ground_state": {"method": "r²SCAN+rVV10", "program": "dft", "energy_above_hull_meV_per_atom": 25, "magnetic_order": "none"}, "notes_on_the_results": {"notes": ["Two bands meet at the valence top, to within 5 meV.", "The remaining notes are on the crystal's structure and ground state.", "The crystal lies 25 meV per atom above another structure of this formula, one built by analogy with a form of GaCrSe₃, in space group Pnma.", "Another structure of this formula, a measured one (COD 2310488) in space group Cc, lies 20 meV per atom below the crystal."]}, "run_times": {"this_property": ["r²SCAN+rVV10 single point with band energies, 2 runs (10 atoms, 75 k-points): 10 s (bands at 1 k-point) and 15 s (bands at 27 k-points) on 4 vCPUs (AMD EPYC).", "r²SCAN+rVV10 single point with band energies, 5 runs (10 atoms, 75 k-points): from 13 s (bands at 246 k-points) to 27 s (bands at 320 k-points) on 16 vCPUs (AMD EPYC), summing to 86 s.", "BoltzTraP2, band interpolation and Boltzmann transport (10 atoms, 4 bands, 645 irreducible k-points): 11 s on 4 vCPUs (AMD EPYC).", "Together these used 25 vCPU-minutes."]}}